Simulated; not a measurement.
{"formula": "RbLi3Cd4F12", "space_group": "Im-3", "property": "electric field gradients and quadrupole couplings", "method": {"name": "r²SCAN", "program": "dft", "known_error": "In our tests on 74 crystals, 83 quadrupole couplings of various elements lay typically 10% from the measured ones, and within 25% four times in five, though small ones can be far off."}, "notes": ["The gradients are for atoms at rest. Vzz is the tensor's principal value of largest size. A coupling is the size of eQVzz/h, for the isotope's tabulated quadrupole moment Q (Stone, IAEA, INDC(NDS)-0833, 2021).", "The remaining notes are on the crystal's structure and ground state.", "The gap of a halide in r²SCAN is typically 25 to 35% too narrow, by our tests."], "structure": {"cell": {"a": 8.139}, "sites": [["Rb", "2a", 0, 0, 0], ["Li", "6b", 0, 0.5, 0.5], ["Cd", "8c", 0.25, 0.25, 0.25], ["F", "24g", 0, 0.1656, 0.3233]], "relaxed_in": "r²SCAN", "starting_structure": "a calculated one from the Alexandria database"}, "values": {"sites": {"Rb": {"Vzz_1e21_V_per_m2": 0.0}, "Li": {"Vzz_1e21_V_per_m2": 0.34, "asymmetry": 0.07, "Vzz_axis": "along ⟨100⟩", "isotope": "7Li", "quadrupole_coupling_size_MHz": 0.328, "highest_NQR_line_MHz": 0.164}, "Cd": {"Vzz_1e21_V_per_m2": 2.81, "asymmetry": 0.0}, "F": {"Vzz_1e21_V_per_m2": 6.34, "asymmetry": 0.7}}}, "ground_state": {"method": "r²SCAN", "program": "dft", "energy_above_hull_meV_per_atom": 72, "magnetic_order": "none"}, "notes_on_the_results": {"notes": ["Among the atoms of Li, Vzz lies along 3 different directions."]}, "run_times": {"this_property": ["r²SCAN single point with electric field gradients (20 atoms, 6×6×6 k-mesh): 17 s on 4 vCPUs (Intel Xeon)."]}}